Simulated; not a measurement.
{"formula": "Ba2LaF7", "space_group": "Cm", "property": "Bader charges", "method": {"name": "r²SCAN, with Bader's analysis of the density", "program": "our DFT code", "known_error": "In our tests on over 100 crystals, our DFT code's and VASP's mean charges of an element differed by 0.01 e in the median, and by about 0.3 e at most, in perchlorates, where our DFT code's match a calculation with all the electrons."}, "notes": ["A Bader charge is not an oxidation state: in a salt it's usually smaller, and in an alloy it also counts how the atoms share the space.", "Our own script averages the atoms' charges, and gives any maximum of the density on a bond between two like atoms of a non-metal or metalloid to those atoms.", "The remaining notes are on the crystal's structure and ground state.", "The gap of a halide in r²SCAN is typically 25 to 35% too narrow, by our tests."], "values": {"mean_charges_e": {"Ba": 1.72, "La": 2.4, "F": -0.83}, "mean_basin_volumes_Å3": {"Ba": 23.4, "La": 17.5, "F": 14.3}}, "structure": {"cell": {"a": 7.52, "b": 4.152, "c": 10.691, "beta": 90.97}, "sites": [["Ba", "2a", 0, 0, 0], ["Ba", "2a", 0.34, 0, 0.3476], ["La", "2a", 0.6452, 0, 0.6557], ["F", "2a", 0.0044, 0, 0.5274], ["F", "2a", 0.0087, 0, 0.2456], ["F", "2a", 0.3233, 0, 0.6397], ["F", "2a", 0.33, 0, 0.0853], ["F", "2a", 0.6679, 0, 0.8893], ["F", "2a", 0.6709, 0, 0.4306], ["F", "2a", 0.9963, 0, 0.7588]], "relaxed_in": "r²SCAN", "starting_structure": "a calculated one from the Alexandria database"}, "ground_state": {"method": "r²SCAN", "program": "our DFT code", "energy_above_hull_meV_per_atom": 58, "magnetic_order": "none"}, "notes_on_the_results": {"notes": ["The remaining notes are on the crystal's structure and ground state.", "The crystal's relaxation began in space group P1 with 10 atoms in the primitive cell, and ended within 0.03 Å of the higher symmetry of space group Cm.", "Another structure of this formula, one built by analogy with a form of Ba₂YF₇, in space group P2_1/c, lies 33 meV per atom below the crystal."]}, "run_times": {"this_property": ["Our DFT code, r²SCAN single point with Bader charges (10 atoms, 252 k-points): 14 s on 16 vCPUs (AMD EPYC)."]}}